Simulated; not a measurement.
{"formula": "Sc2Hf3N4", "space_group": "P-3m1", "property": "vacancy", "of": {"defect": "N vacancy", "site": ["N", "2c", 0, 0, 0.3006], "charge": 0}, "method": {"name": "r²SCAN supercell, relaxed in a fixed cell", "program": "dft", "known_error": "In 25 pure metals the vacancy's energy was 0.3 eV from the measured one on average and up to 1.1 eV off; no alloy or metallic compound was checked, and of magnetic compounds only two oxides, whose O vacancies were 0.3 and 0.9 eV too high."}, "notes": ["It is in a supercell of 81 atoms that repeats every 9.6 Å.", "In the compound the chemical potential of N is at most its element's, and wherever it is lower, the vacancy costs less by as much.", "An element's sites are numbered in the order in which the structure lists them.", "The values leave out spin–orbit coupling."], "values": {"formation_energy_with_its_atom_put_in_its_element_eV": 4.39, "the_same_with_no_atom_moved_eV": 4.65, "element_as": "N₂ molecules", "change_of_net_moment_muB": 0.0}, "structure": {"cell": {"a": 3.199, "c": 12.966}, "sites": [["Sc", "2d", "1/3", "2/3", 0.2038], ["Hf", "1a", 0, 0, 0], ["Hf", "2d", "1/3", "2/3", 0.5992], ["N", "2c", 0, 0, 0.3006], ["N", "2d", "1/3", "2/3", 0.9038]], "relaxed_in": "r²SCAN", "starting_structure": "a calculated one from the Alexandria database"}, "ground_state": {"method": "r²SCAN", "program": "dft", "energy_above_hull_meV_per_atom": 11, "magnetic_order": "none"}, "notes_on_the_results": {"notes": ["Of the sites that DFT relaxed, the cheapest is N1.", "Relaxing moves the nearest atoms: 3 Sc by 0.08 Å outwards; 3 Hf by 0.06 Å outwards.", "A learned potential (PET-OMat) gave DFT its first guesses, and found no other low minimum by pushing the atoms around this vacancy. Also relaxed: N2, 0.18 eV higher (its largest move is Sc's 0.07 Å). That comparison is only on the relaxation's coarser k-points."]}, "run_times": {"this_property": ["The learned potential PET-OMat, relaxations of a supercell with a vacancy (80 atoms, 2 defect positions): 34 s on 16 vCPUs (AMD EPYC).", "r²SCAN relaxation in a fixed cell, 3 runs (18 k-points, 4 steps): from 52 s to 64 s (both of those: 80 atoms) on 16 vCPUs (AMD EPYC), summing to 2.9 min.", "r²SCAN single point, 8 runs: from 32 s (80 atoms, 18 k-points) to 2.9 min (80 atoms, 144 k-points) on 16 vCPUs (AMD EPYC), summing to 11 min.", "r²SCAN single point (9 atoms, 162 k-points): 20 s on 4 vCPUs (AMD EPYC).", "Together these used 3.9 vCPU-hours.", "Its runs, timed or not, include those on the perfect crystal, but not any shared ones behind its element's energy."]}}